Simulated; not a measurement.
{"formula": "In2Ta3Cl9", "space_group": "C2/m", "property": "point defect", "of": {"defect": "Se on Cl's site", "site": ["Cl", "4g", 0, 0.2686, 0]}, "method": {"name": "HSE06 supercell at one k-point, with the atoms held where r²SCAN+rVV10 left them after a search in PBEsol, and corrected for its size", "program": "VASP 6.6.1, with our DFT code for the band gap and the permittivities, and pydefect 0.10.1 for the correction"}, "notes": ["Only the nearest neighbours are listed, so longer bonds may be left out.", "The remaining notes are on the crystal's structure and ground state.", "The gap of a halide in r²SCAN+rVV10 is typically 25 to 35% too narrow, by our tests.", "With spin–orbit coupling a gap in r²SCAN+rVV10 is usually too narrow, so it needn't be nearer the real one than the gap without."], "caution": "Some of these results are doubtful; see the notes after them.", "structure": {"cell": {"a": 11.067, "b": 14.834, "c": 9.483, "beta": 117.2}, "sites": [["In", "8j", 0.1007, 0.1477, 0.34], ["Ta", "4i", 0.3992, 0, 0.1345], ["Ta", "8j", 0.1274, 0.4035, 0.1417], ["Cl", "4g", 0, 0.2686, 0], ["Cl", "4i", 0.1908, 0, 0.6609], ["Cl", "4i", 0.2698, 0, 0.3022], ["Cl", "8j", 0.033, 0.3838, 0.3294], ["Cl", "8j", 0.2096, 0.2218, 0.6745], ["Cl", "8j", 0.2288, 0.1163, 0.9908]], "relaxed_in": "r²SCAN+rVV10", "starting_structure": "a calculated one from the Materials Project"}, "values": {"host_band_gap_eV": 1.67, "stable_charges": [0, -1], "transition_levels": [{"charges": "0/-1", "above_valence_band_eV": null, "below_conduction_band_eV": null}]}, "ground_state": {"method": "r²SCAN+rVV10", "program": "our DFT code", "energy_above_hull_meV_per_atom": 0, "magnetic_order": "none"}, "notes_on_the_results": {"notes": ["Charges from +1 to −1 were calculated, in a supercell of 56 atoms whose images lie 11.1 Å apart. There, at one mean-value k-point, away from Γ, VASP relaxed ten defect structures with PBEsol, and then, with r²SCAN+rVV10, the best at each charge that the defect held. A relaxation stops, often at its first step in the second functional, once it is predicted to gain under 4 meV more in the first or 8 meV in the second, and that gain is counted. One that runs out of steps may have up to 50 meV left. The size correction (after Kumagai and Oba) uses a static permittivity of 9.7 to 12.4 by axis. Of three sites it is on the one that is lowest at a charge of −1, by 0.22 and 0.83 eV in PBEsol. Its other charges were started only there, and on another site its levels may differ. Of the six sites that Cl has, only three were calculated.", "VASP then ran HSE06 on two of the defect's structures and on the perfect cell, with the atoms held. Those are the states that were stable in r²SCAN or might become so, and the hybrid hasn't tested any other charge. The valence-band top is the perfect cell's highest level, moved by r²SCAN's step from its k-point to the true top, and the gap of 1.7 eV is HSE06's by our DFT code. These values leave out spin–orbit coupling, which narrows the ground state's gap by 0.12 eV.", "A carrier that is widely spread in r²SCAN isn't shown to be localised in the hybrid. In so small a cell its exchange with itself and the size correction then make its level too deep, so that isn't settled. In our tests such acceptors came out 0.15 to 0.35 eV deeper than measured.", "As the Fermi level rises through the gap, the defect's charge goes from 0 to −1. (0/−1) isn't settled, and came out 0.51 eV above the valence-band top and 1.15 eV below the conduction-band bottom. No positive state was found to be stable in the gap.", "Counting from the valence-band top, the study from r²SCAN+rVV10's energies, in the same gap, has (0/−1) not settled.", "At a charge of −1, it has 2 Ta at 2.53 Å, where Cl had 2 Ta at 2.46 Å. At a charge of 0, with one unpaired electron and 68% of the atoms' spin on four Ta, it has 2 Ta at 2.51 Å, where Cl had 2 Ta at 2.46 Å.", "At a charge of 0 the structure wasn't relaxed in the hybrid, and may spread the hole too far in so polar a crystal, so its level may be deeper."], "on_the_method": {"known_error": "Only two deep acceptors' levels were checked, which were 0.06 and 0.13 eV deeper than measured."}}, "run_times": {"this_property": ["Our DFT code, r²SCAN single point (28 atoms, 16 k-points): 22 s on 4 vCPUs (AMD EPYC).", "Our DFT code, r²SCAN single point (28 atoms, 60 k-points): 17 s on 16 vCPUs (AMD EPYC).", "Our DFT code, r²SCAN single point with band energies, 2 runs (28 atoms, 16 k-points): 15 s (bands at 15 k-points) and 21 s (bands at 45 k-points) on 16 vCPUs (AMD EPYC).", "Our DFT code, HSE06 single point with band energies (28 atoms, 3×3×3 k-mesh, bands at 3 k-points): 4.2 min on 32 vCPUs (AMD EPYC).", "Our DFT code, r²SCAN single point with band energies (28 atoms, 36 k-points, bands at 4 k-points): 8 s on 16 vCPUs (AMD EPYC).", "Our DFT code, r²SCAN DFPT Γ-point phonons, permittivity and Born charges with their ground state (28 atoms, 36 k-points, further k-points of its own for the field's response): 3.1 min on 16 vCPUs (AMD EPYC).", "pydefect, finite-size charge corrections, 30 runs: 2 to 5 s each on 4 vCPUs, summing to 97 s.", "Its runs, timed or not, include those on the perfect crystal, and the semilocal search for the defect's structures."]}}